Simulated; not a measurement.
{"formula": "CdSiP2", "space_group": "I-42d", "property": "sound speeds, the Debye temperature, and rough estimates of the thermal conductivity", "method": {"name": "Christoffel's equation for sound, starting from the crystal as relaxed in PBE", "program": "dft", "run_in": "PBE", "by_quantity": ["Debye temperature, longitudinal speed of sound, transverse speed of sound: PBE, from the elastic constants"], "in_general": "The elastic constants, from strained cells in the ground state's own method, give the speeds and the Debye temperature. Cahill's model gives the conductivity of a glass, and Slack's formula a rough one for the crystal, with no scattering calculated and the anharmonicity guessed from Poisson's ratio. In our test on 51 measured crystals, with r²SCAN's elastic constants, Slack's was typically off by a factor of 2.6, either way. The ground state's own program gives the stresses. Our own scripts fit the elastic constants to them, and apply the published formulas."}, "values": {"longitudinal_sound_speed_of_a_polycrystal_in_km/s": 5.72, "shear_sound_speed_of_a_polycrystal_in_km/s": 3.18, "Debye_mean_of_the_sound_speeds_in_km/s": 3.51, "highest_sound_speed_in_any_direction_in_km/s": 6.09, "lowest_sound_speed_in_any_direction_in_km/s": 2.49, "acoustic_impedance_of_a_polycrystal_in_MRayl": 22.2, "Debye_temperature_from_the_elastic_constants_in_K": 375, "least_lattice_thermal_conductivity_at_300_K_by_Cahill's_model_in_W/(m_K)": 0.78, "lattice_thermal_conductivity_at_300_K_by_Slack's_formula_in_W/(m_K)": 7.3}, "structure": {"cell": {"a": 5.725, "c": 10.578}, "sites": [["Cd", "4a", 0, 0, 0], ["Si", "4b", 0, 0, 0.5], ["P", "8d", 0.2956, 0.25, 0.125]], "relaxed_in": "PBE", "starting_structure": "a calculated one from the Open Quantum Materials Database"}, "notes_on_the_results": {"notes": ["Sound, from the elastic constants by the DFT code's PBE: in a polycrystal 5.72 km/s lengthwise and 3.18 in shear, from a bulk modulus of 74.7 GPa, a shear modulus of 39.3 GPa and a density of 3.88 g/cm³. Its acoustic impedance is 22.2 MRayl.", "The three waves' speeds in km/s are 5.45, 3.69 and 3.58 along a; 5.08, 3.69 and 3.69 along c. Over all directions they range from 2.49 to 6.09.", "Debye temperature: 375 K, from a mean speed of 3.51 km/s, which is over the single crystal's directions and weights the slowest waves most.", "Cahill's model gives 0.78 W/(m K) at 300 K for the conductivity that its lattice would have as a glass, which is roughly the least that it could have.", "Slack's formula gives 7.3 W/(m K) at 300 K, for 8 atoms in the primitive cell and a Grüneisen parameter of 1.63, which is only guessed from Poisson's ratio, 0.28. No scattering of phonons was calculated."]}, "run_times": {"this_calculation": ["PBE relaxation in a fixed cell for the elastic constants, 4 runs (8 atoms, 5×5×5 k-mesh, 5 steps): 22 to 43 s each on 4 vCPUs, summing to 2.0 min."]}}